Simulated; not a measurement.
{"formula": "Na3In3CrO8", "space_group": "R-3m", "property": "electric field gradients and quadrupole couplings", "method": {"name": "r²SCAN+U (U = 1 eV on Cr)", "program": "dft", "known_error": "In our tests on 74 crystals, none a known magnet or with a U, 83 quadrupole couplings lay typically 10% from the measured ones, but small ones can be far off, and in four salts with nearly degenerate d orbitals Fe's Mössbauer splittings were mostly 1.6 to 3 times too large."}, "notes": ["The gradients are for atoms at rest. Vzz is the tensor's principal value of largest size. A coupling is the size of eQVzz/h, for the isotope's tabulated quadrupole moment Q (Stone, IAEA, INDC(NDS)-0833, 2021). A site's number counts its element's sites in the structure's order.", "Spin–orbit coupling is left out, which can move the gradients at and beside In. In our tests it moved some heavy elements' by next to nothing, and Bi's in Bi₂Se₃ by over half.", "The gradients are those of the magnetic state, whose order, uneven filling of the orbitals or slight distortion can give a site a gradient or an asymmetry that the structure's symmetry forbids. Where it makes a site's atoms differ, the largest is given. An NQR line leaves out the hyperfine field of that order, which would split it.", "The remaining notes are on the crystal's structure and ground state.", "In our tests on oxides, the gap in r²SCAN with a U missed measured ones by 0.5 eV on average, and was about as often too wide as too narrow.", "r²SCAN+U can choose the wrong magnetic order, or give one to a crystal that really has none."], "caution": "The crystal's structure or ground state is in some doubt; see the notes after the results.", "values": {"sites": {"Na": {"Vzz_1e21_V_per_m2": -0.89, "asymmetry": 0.06, "isotope": "23Na", "quadrupole_coupling_size_MHz": 2.25, "highest_NQR_line_MHz": 1.13}, "In": {"Vzz_1e21_V_per_m2": 8.5, "asymmetry": 0.1, "Vzz_axis": "at 81° to its shortest bond (to O)", "isotope": "115In", "quadrupole_coupling_size_MHz": 159, "highest_NQR_line_MHz": 26.4}, "Cr": {"Vzz_1e21_V_per_m2": 11.2, "asymmetry": 0.01, "isotope": "53Cr", "quadrupole_coupling_size_MHz": 40.8, "highest_NQR_line_MHz": 20.4}, "O1": {"Vzz_1e21_V_per_m2": -0.84, "asymmetry": 0.01, "isotope": "17O", "quadrupole_coupling_size_MHz": 0.518, "highest_NQR_line_MHz": 0.155}, "O2": {"Vzz_1e21_V_per_m2": 3.3, "asymmetry": 0.34, "isotope": "17O", "quadrupole_coupling_size_MHz": 2.04, "highest_NQR_line_MHz": 0.6}}}, "structure": {"cell": {"a": 6.34, "c": 16.322}, "sites": [["Na", "9d", 0.5, 0, 0.5], ["In", "9e", 0.5, 0, 0], ["Cr", "3a", 0, 0, 0], ["O", "6c", 0, 0, 0.2628], ["O", "18h", 0.1496, 0.8504, 0.0652]], "relaxed_in": "r²SCAN+U (U = 1 eV on Cr)", "starting_structure": "a calculated one from the Alexandria database"}, "ground_state": {"method": "r²SCAN+U", "program": "dft", "energy_above_hull_meV_per_atom": 82, "magnetic_order": "antiferromagnetic"}, "notes_on_the_results": {"notes": ["Among the atoms of In, Vzz lies along 3 different directions.", "By Löwdin's projections, In's p orbital along the axis of Vzz holds 0.38 electrons, and the two across it 0.41 each on average. These counts move charge from anions to cations, so they compare only between sites with like neighbours, and to about 0.03 electron. In our tests an imbalance of under 0.2 electron followed the gradient poorly.", "The remaining notes are on the crystal's structure and ground state.", "The electrons with a U may settle in several states, and this is the lowest that a search found in this cell."]}, "run_times": {"this_property": ["r²SCAN+U single point with electric field gradients (30 atoms, 108 k-points, spin-polarised): 34 s on 16 vCPUs (Intel Xeon).", "r²SCAN+U single point (30 atoms, 108 k-points, spin-polarised): 54 s on 16 vCPUs (Intel Xeon).", "Together these used 23 vCPU-minutes."]}}